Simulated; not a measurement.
{"formula": "VRu2Ir", "space_group": "Imm2", "property": "a calculation that gave no result", "of": {"calculation": "the spins' linear response", "settings": {"transition": "Curie", "functional": "r2SCAN"}}, "method": {"name": "the spins' linear response, for the crystal as relaxed in r²SCAN", "program": "dft"}, "caution": "The crystal's structure or ground state is in some doubt; see the notes after the results.", "structure": {"cell": {"a": 2.709, "b": 8.542, "c": 4.684}, "sites": [["V", "2a", 0, 0, 0], ["Ru", "4d", 0, 0.2509, 0.3237], ["Ir", "2b", 0, 0.5, 0.9929]], "relaxed_in": "r²SCAN", "starting_structure": "a calculated one from the Alexandria database"}, "ground_state": {"method": "r²SCAN", "program": "dft", "energy_above_hull_meV_per_atom": 36, "magnetic_order": "ferromagnetic", "kind_of_order_is_decided_in_this_method": false}, "notes_on_the_results": {"notes": ["The calculation in r²SCAN gave no ordering temperature. On the response's finer mesh some of its spins lose over half of their moment, which makes it another magnetic state, so there are no values.", "The remaining notes are on the crystal's structure and ground state.", "Another structure of this formula, one from OQMD in space group P1, lies 30 meV per atom below the crystal.", "The magnetic order is undecided, since the lowest states are too close to rank with confidence. DFT often gives a metal weak moments that the real one lacks, so this one's may not be real."]}, "run_times": {"this_calculation": ["r²SCAN single point (4 atoms, 300 k-points, spin-polarised, light settings): 12 s on 4 vCPUs (Intel Xeon).", "r²SCAN single point with exchange couplings (4 atoms, 1,944 k-points, spin-polarised): 4.8 min on 16 vCPUs (AMD EPYC).", "Together these used 77 vCPU-minutes."]}}